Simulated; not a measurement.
{"formula": "TiTa2VC4", "space_group": "P2/m", "property": "orbital make-up of the electronic states", "method": {"name": "r²SCAN, with Löwdin's projections of the states", "program": "our DFT code", "known_error": "In our tests on 61 crystals, our DFT code and VASP agreed within 0.05 eV on a centre and 1 point on a share nine times in ten, but another choice of orbitals often changes a share by 10 to 60% of itself, and typically moves a centre by 0.1 eV, or by 0.3 for an early metal's d and 0.7 for a metal's p."}, "notes": ["Our DFT code projects the states on free atoms' orbitals, made orthogonal by Löwdin's method, and our own script averages over energy, so counts and shares are approximate.", "A shell's centre is the mean energy of the middle 80% of its filled states, over all its element's atoms, and its marks are the means around their 10% and 90% points. Its count includes its share of the bonds, so a formally empty shell has one too.", "Energies are from the Fermi level, and states are counted down to −17 eV. A shell may have gaps between its marks, so its centre is a mean and needn't be a level. Weight in a distant band can pull a mark far out, and the centre too.", "Densities of states are of both spins, and are converged to about 5%, except beside narrow peaks and in dips. Those at the Fermi level are averaged over about 0.1 eV, so beside a steep edge they take in its tail.", "The rest of the states lies in shells that aren't named, such as most elements' outer s, or in no orbital, as between the atoms. Most metals' empty p shells aren't projected on, so their neighbours' counts and shares take in part of that weight.", "These states are calculated without spin–orbit coupling, which would split Ta 5d.", "The remaining notes are on the crystal's structure and ground state.", "r²SCAN can give a metal moments that are too large, or that the real one lacks, and can choose the wrong order."], "values": {"filled_shells": {"Ti 3d": {"electrons_per_atom": 2.7, "centre_eV": -3.95, "lower_mark_eV": null, "upper_mark_eV": -1.1}, "Ta 5d": {"electrons_per_atom": 3.7, "centre_eV": null, "lower_mark_eV": null, "upper_mark_eV": -1.9}, "V 3d": {"electrons_per_atom": 3.7, "centre_eV": -3.22, "lower_mark_eV": -7.3, "upper_mark_eV": -0.4}, "C 2p": {"electrons_per_atom": 3.4, "centre_eV": -4.41, "lower_mark_eV": -6.5, "upper_mark_eV": -2.0}}, "states_at_the_fermi_level_per_eV_per_atom": 0.31, "mean_states_per_eV_per_atom_in_ranges_from_the_fermi_level": {"−1.5 to 0 eV": 0.25, "−0.3 to 0 eV": 0.27, "0 to 0.3 eV": 0.36, "0 to 1.5 eV": 0.5}, "shares_at_the_fermi_level_percent": {"V 3d": 39, "Ta 5d": 22, "C 2p": 21, "Ti 3d": 15, "the rest": 3}, "states_at_the_fermi_level_per_eV_per_atom_of_its_element": {"Ti 3d": 0.37, "Ta 5d": 0.27, "V 3d": 0.95, "C 2p": 0.13}}, "structure": {"cell": {"a": 5.318, "b": 3.1, "c": 5.357, "beta": 109.55}, "sites": [["Ti", "1a", 0, 0, 0], ["Ta", "1e", 0.5, 0.5, 0], ["Ta", "1g", 0.5, 0, 0.5], ["V", "1f", 0, 0.5, 0.5], ["C", "2m", 0.2435, 0, 0.7466], ["C", "2n", 0.2446, 0.5, 0.2498]], "relaxed_in": "r²SCAN", "starting_structure": "a calculated one from the Alexandria database"}, "ground_state": {"method": "r²SCAN", "program": "our DFT code", "energy_above_hull_meV_per_atom": 53, "magnetic_order": "antiferromagnetic"}, "notes_on_the_results": {"notes": ["Part of Ta 5d lies far down, among the s bands, which pull its lower mark down to −11.5 eV, and can pull its centre too, which comes out at −5.27 eV, so neither is given as a value.", "Part of Ti 3d lies far down, among the s bands, which pull its lower mark down to −9.1 eV, so that isn't given as a value.", "Within 1.5 eV of the Fermi level the density of states, per eV and atom and averaged over about 0.1 eV, is highest (0.70) at +1.15 eV. Within 1.5 eV of the Fermi level it is lowest (0.13) at the lower end of that range."]}, "run_times": {"this_property": ["Our DFT code, r²SCAN single point with density of states (16 atoms, 294 k-points, 1,859-point k-mesh for the density of states, spin-polarised): 81 s on 16 vCPUs (AMD EPYC)."]}}